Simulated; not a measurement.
{"formula": "Cs3In2Cl9", "space_group": "R-3c", "property": "lattice thermal conductivity", "of": {"temperature_K": 600}, "method": {"name": "the phonons' Boltzmann equation with three-phonon, four-phonon and isotope scattering, and wave-like tunnelling between branches, on forces from r²SCAN+rVV10", "program": "The DFT code, phono3py 4.13 and FourPhonon 1.3, with our own scripts for the force constants", "known_error": "In our tests near 300 K, some in PBEsol, crystals that were too anharmonic for this method or had imaginary modes came out at 0.3 to 4 times the measured value."}, "notes": ["An element's sites are numbered in the order in which the structure lists them.", "Wavevectors q are in the reciprocal axes of the conventional cell.", "The remaining notes are on the crystal's structure and ground state.", "The gap of a halide in r²SCAN+rVV10 is typically 25 to 35% too narrow, by our tests."], "caution": "Some of these results are doubtful; see the notes after them.", "values": {"conductivity_W_per_m_K": null}, "structure": {"cell": {"a": 12.637, "c": 18.01}, "sites": [["Cs", "18e", 0.3398, 0, 0.25], ["In", "12c", 0, 0, 0.1505], ["Cl", "18e", 0.8456, 0, 0.25], ["Cl", "36f", 0.0036, 0.1733, 0.4117]], "relaxed_in": "r²SCAN+rVV10", "starting_structure": "a measured one from the Crystallography Open Database"}, "ground_state": {"method": "r²SCAN+rVV10", "program": "dft", "energy_above_hull_meV_per_atom": 0, "magnetic_order": "none"}, "notes_on_the_results": {"notes": ["The conductivity isn't settled, since in displacements as large as thermal motion's at 600 K the cubic forces are 34.5% of the harmonic ones, and we trust force constants of the lattice at rest only up to 30%. The fitted force constants give no imaginary phonon.", "Its phonons' widths are on average 14.2% of their frequencies, where we trust this perturbation theory only up to 8%. Without four-phonon scattering, whose calculated rates are unsure once they are so high, the mean width would be 8.9%. The solution itself came to 0.32 W/(m K), as a mean over directions. That and the figures below may be far off, and count as no values. In our tests, crystals that were too anharmonic mostly came out at 0.4 to 0.9 times their measured conductivities, but CuI at 4 times. The force constants were fitted to the forces in 50 randomly displaced supercells, with Born charges found by perturbation theory with r²SCAN.", "By direction, the solution came to 0.33 W/(m K) in the plane of a and b, and 0.31 along c.", "The heat capacity is 1.38 MJ/(m³ K). In displacements as large as classical thermal motion's, the cubic forces are 34% of the harmonic ones. The strongest bonds set that figure, which says little of a loosely held atom. Over all the modes, most of which carry little heat, the phonons' widths are on average 14.2% of their frequencies, and would be 8.9% without four-phonon scattering. Four-phonon collisions make 23% of the scattering of those that carry the heat.", "Half of the heat is carried by phonons below 24 cm⁻¹, and nine tenths below 61, in a spectrum that reaches 309 and whose widest gap runs from 253 to 279. Half is carried by free paths of over 5.3 nm, in modes that hold 0.67% of the heat capacity. Half is carried by phonons that are faster than 1.5 km/s, and half by those that live longer than 2.9 ps. These medians follow whichever modes still carry the heat, so more scattering can raise them.", "By frequency, in steps of 20 cm⁻¹ from zero, the shares of the heat are 37, 44, 8, 2, 1, 2 and 2%, with 3% above 140. By branch, counted from the lowest at each wavevector, the first 6 carry 20, 24, 29, 5, 3 and 1%, and the other 78 together 18%.", "These are the 8 modes with the largest shares of the heat on this mesh of 225 wavevectors, each with its number of equivalent wavevectors, its frequency, speed and lifetime, and their joint share: branch 3 at q = (1/5, 0, 0), ×6, 19 cm⁻¹, 3.0 km/s, 7.4 ps, 8.9%; branch 2 at q = (1/5, 0, 0), ×6, 11 cm⁻¹, 1.7 km/s, 12 ps, 4.8%; branch 1 at q = (1/5, 0, 0), ×6, 9 cm⁻¹, 1.4 km/s, 13 ps, 3.5%; branch 3 at q = (0, 1/5, 1/3), ×6, 23 cm⁻¹, 2.6 km/s, 4.1 ps, 3.3%; branch 3 at q = (1/5, 0, 1/3), ×6, 24 cm⁻¹, 2.6 km/s, 3.7 ps, 3.1%; branch 3 at q = (1/5, 1/5, 1/3), ×12, 34 cm⁻¹, 2.5 km/s, 2.4 ps, 2.9%; branch 3 at q = (1/5, 1/5, 0), ×6, 32 cm⁻¹, 2.8 km/s, 3.2 ps, 2.7%; branch 3 at q = (0, 0, 1/3), ×2, 17 cm⁻¹, 2.7 km/s, 6.3 ps, 2.3%. The modes nearest Γ also stand for the longer waves that the mesh misses, so their shares, and those of the lowest frequencies, depend on the mesh. The four-phonon rates are sampled at random, so the lifetime and share of a mode that is scattered mostly that way can be far off.", "It would be 18% higher without four-phonon scattering, the same with one isotope of each element, and the same by relaxation times, which treat every collision as resisting the flow. Tunnelling between modes gives 47% of it, or 0.15 W/(m K), which is left out of the shares of the heat above. Our own correction for the longest sound waves, which phono3py's mesh samples poorly, gives 8% of the conductivity. In grains of 100 nm, whose walls scatter every phonon, it is 0.31 W/(m K), or 97% as much. That includes 0.15 W/(m K) of tunnelling, which was calculated again with the walls' scattering added to the modes' widths. Of the heat in those grains, tunnelling aside, half is carried below 26 cm⁻¹ and nine tenths below 70, and the lowest three branches carry 71%. With tunnelling, the conductivity within such a grain is 0.31 W/(m K) along a, 0.31 along b and 0.30 along c. Tunnelling isn't calculated again for the mean values without four-phonon scattering and with one isotope of each element, but is held at 0.15 W/(m K).", "By the fitted force constants, the lowest optical mode at Γ is 38 cm⁻¹, moving the atoms mostly along c, with 39% of its kinetic energy on In, 35% on Cs and 26% on Cl (15% on Cl2 and 11% on Cl1); and the lowest mode of the waves that double the cell, at q = (1/2, 0, 1/2), is 27 cm⁻¹, moving the atoms mostly along c, with 46% of its kinetic energy on Cs, 29% on Cl (19% on Cl2) and 25% on In. Under 40 cm⁻¹ the fit can be off by tens of cm⁻¹, and can hide a weak instability. A mode can be low because its atoms are heavy, so these shares needn't show which atom is held most loosely.", "At 600 K its phonons are strongly damped. Heat then also shifts their frequencies, which is left out, and can change the value by a third or more.", "A separate calculation of its harmonic spectrum, by frozen waves, found no imaginary mode at its own wavevectors."]}, "run_times": {"this_property": ["Drawing of randomly displaced supercells: 2 s on 4 vCPUs (AMD EPYC).", "r²SCAN+rVV10 single point, 54 runs: from 8 s (84 atoms, 1 k-point) to 57 s (140 atoms, 4 k-points) on 16 vCPUs, summing to 19 min.", "r²SCAN DFPT permittivity and Born charges with their ground state (28 atoms, 3×3×3 k-mesh, further k-points of its own for the field's response): 37 s on 16 vCPUs (AMD EPYC).", "phono3py and FourPhonon, phonon Boltzmann transport with three-phonon scattering and randomly sampled four-phonon processes, after a fit of force constants to given forces (28 atoms, 225 three-phonon q-points): 4.3 min on 16 vCPUs (AMD EPYC).", "Together these used 6.5 vCPU-hours."]}}